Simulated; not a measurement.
{"formula": "ScRhGe", "space_group": "P4/nmm", "property": "relaxed structure and formation energy", "method": {"name": "r²SCAN", "program": "dft", "known_error": "On alloys and other crystals with few anions or none in our tests, it missed measured formation enthalpies by 0.05 eV per atom and volumes by 1.5% on average. Its competing phases and elements may have used any of our builds. Put on one zero, their energies agreed within 0.13 meV per atom in nine of ten, but about one magnetic run in fifty ended in another state."}, "notes": ["The hull is built from a list of measured and predicted phases of these elements, in the same method. Most of those were relaxed by a learned potential and then loosely by DFT, which in a few left the potential's cell as it was.", "In our tests the cohesive energies of 22 transition metals missed by 0.4 eV per atom on average, and a compound carries its elements' errors in proportion.", "The states at the Fermi level are averaged over about 0.1 eV.", "The formation energy is relative to hcp Sc (ferromagnetic in r²SCAN, unlike the real metal; the moments lower that metal by about 40 meV per Sc atom), fcc Rh and diamond Ge."], "caution": "Some of these results are doubtful; see the notes after them.", "values": {"formation_energy_eV_per_atom": -0.953, "energy_above_hull_meV_per_atom": 102, "cohesive_energy_eV_per_atom": 5.4, "band_gap_eV": 0.0, "states_at_fermi_level_per_eV_per_atom": 0.42, "unenhanced_sommerfeld_coefficient_mJ_per_K2_per_mol_of_atoms": 1.0, "density_g_per_cm3": 7.03, "volume_Å3_per_atom": 17.36, "magnetic_order": "none", "dimensions_of_bonding": 3, "is_polar": false, "nearest_neighbours_Å": {"Rh–Ge": 2.54, "Sc–Rh": 2.84}, "neighbours": {"Sc": "4 Rh at 2.84 Å and 5 Ge (4 at 2.87 and 1 at 2.90 Å)", "Rh": "4 Ge at 2.54 Å, 4 Rh at 2.84 Å and 4 Sc at 2.84 Å [cuboctahedron]", "Ge": "4 Rh at 2.54 Å and 5 Sc (4 at 2.87 and 1 at 2.90 Å)"}, "shortest_distances_of_other_pairs_Å": {"Sc–Sc": 3.75}, "lowest_mixture_of_other_formulas": [{"formula": "Sc3Rh2Ge3", "space_group": "Cmcm", "share_of_atoms": 0.533, "formation_energy_eV_per_atom": -0.985, "structure_is_by_analogy": true}, {"formula": "Sc4Rh7Ge6", "space_group": "Im-3m", "share_of_atoms": 0.378, "formation_energy_eV_per_atom": -0.982, "structure_is_from": "the Materials Project"}, {"formula": "ScRh", "space_group": "Pm-3m", "share_of_atoms": 0.089, "formation_energy_eV_per_atom": -1.075, "structure_is_from": "the Materials Project"}], "energy_above_that_mixture_meV_per_atom": 38}, "structure": {"origin_choice": 2, "cell": {"a": 4.014, "c": 6.464}, "sites": [["Sc", "2c", 0.25, 0.25, 0.3105], ["Rh", "2a", 0.75, 0.25, 0], ["Ge", "2c", 0.25, 0.25, 0.7588]], "relaxed_in": "r²SCAN", "before_relaxation": {"source": "a guess, made by putting other elements into a known structure and scaling its cell", "space_group": "P4/nmm", "origin_choice": 2, "cell": {"a": 3.939, "c": 6.6}, "sites": [["Sc", "2c", 0.25, 0.25, 0.33], ["Rh", "2a", 0.75, 0.25, 0], ["Ge", "2c", 0.25, 0.25, 0.83]]}}, "notes_on_the_results": {"notes": ["DFT reaches this structure both by itself and after a learned potential has taken the relaxation's first steps. No distortion of lower symmetry was looked for, except any that an order of spins or orbitals brings, so the crystal may be unstable against one.", "The crystal's relaxation moved far from the starting structure.", "The crystal lies 102 meV per atom above another structure of this formula, one from the Materials Project in space group P-62m. That structure has a formation energy of −1.055 eV per atom and 16.4 Å³ per atom, and is listed with 9 atoms in its primitive cell. On its own mesh of k-points, that structure's gap is zero in r²SCAN. The Materials Project or the COD lists a sample in that space group.", "No lower state came from starting with parallel or opposed spins."]}, "run_times": {"relaxation_and_ground_state": ["The learned potential PET-MAD, first guess at the structure, which DFT may not use (6 atoms): 12 s on 4 vCPUs (AMD EPYC).", "r²SCAN single point, 12 runs: from 8 s (6 atoms, 294 k-points, light settings) to 29 s (12 atoms, 147 k-points, spin-polarised, light settings) on 4 vCPUs, summing to 2.9 min.", "r²SCAN single point (12 atoms, 144 k-points, spin-polarised, light settings): 11 s on 16 vCPUs (Intel Xeon).", "r²SCAN relaxation, 3 runs (6 atoms): from 11 s (384 k-points, 5 steps) to 29 s (150 k-points, spin-polarised, 7 steps) on 4 vCPUs, summing to 69 s.", "r²SCAN single point with band energies (6 atoms, 392 k-points, bands at 193 k-points): 16 s on 4 vCPUs (Intel Xeon).", "Together these used 21 vCPU-minutes."]}}